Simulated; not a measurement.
{"formula": "SrPd5Sn2", "space_group": "Immm", "property": "orbital make-up of the electronic states", "method": {"name": "r²SCAN, with Löwdin's projections of the states", "program": "our DFT code", "known_error": "In our tests on 61 crystals, our DFT code and VASP agreed within 0.05 eV on a centre and 1 point on a share nine times in ten, but another choice of orbitals often changes a share by 10 to 60% of itself, and typically moves a centre by 0.1 eV, or by 0.3 for an early metal's d and 0.7 for a metal's p."}, "notes": ["Our DFT code projects the states on free atoms' orbitals, made orthogonal by Löwdin's method, and our own script averages over energy, so counts and shares are approximate.", "A shell's centre is the mean energy of the middle 80% of its filled states, over all its element's atoms, and its marks are the means around their 10% and 90% points. Its count includes its share of the bonds, so a formally empty shell has one too.", "Energies are from the Fermi level, and states are counted down to −12 eV, or −17 for Sn 5s and Sn 5p. A shell may have gaps between its marks, so its centre is a mean and needn't be a level. Weight in a distant band can pull a mark far out, and the centre too.", "Densities of states are of both spins, and are converged to about 5%, except beside narrow peaks and in dips. Those at the Fermi level are averaged over about 0.1 eV, so beside a steep edge they take in its tail.", "The rest of the states lies in shells that aren't named, such as most elements' outer s, or in no orbital, as between the atoms. Most metals' empty p shells aren't projected on, so their neighbours' counts and shares take in part of that weight.", "The empty d shell of Sr is projected on for the shares, and not for the counts.", "The d shell of Sr is wide enough to take in part of the neighbours' states, so its weight at the Fermi level can be too high.", "These states are calculated without spin–orbit coupling, which would split Sn 5p."], "structure": {"cell": {"a": 4.072, "b": 7.296, "c": 10.777}, "sites": [["Sr", "2a", 0, 0, 0], ["Pd", "2d", 0.5, 0, 0.5], ["Pd", "8l", 0, 0.192, 0.3653], ["Sn", "4j", 0.5, 0, 0.2572]], "relaxed_in": "r²SCAN", "starting_structure": "a calculated one from the Alexandria database"}, "values": {"filled_shells": {"Pd 4d": {"electrons_per_atom": 9.4, "centre_eV": -2.94, "lower_mark_eV": -4.5, "upper_mark_eV": -1.5}, "Sn 5s": {"electrons_per_atom": 1.5, "centre_eV": -7.76, "lower_mark_eV": -9.2, "upper_mark_eV": -1.8}, "Sn 5p": {"electrons_per_atom": 2.7, "centre_eV": -3.4, "lower_mark_eV": -5.2, "upper_mark_eV": -0.4}}, "states_at_the_fermi_level_per_eV_per_atom": 0.48, "mean_states_per_eV_per_atom_in_ranges_from_the_fermi_level": {"−1.5 to 0 eV": 0.54, "−0.3 to 0 eV": 0.48, "0 to 0.3 eV": 0.48, "0 to 1.5 eV": 0.43}, "shares_at_the_fermi_level_percent": {"Pd 4d": 41, "Sn 5p": 33, "Sr 4d": 9, "Sn 5s": 3, "the rest": 14}, "states_at_the_fermi_level_per_eV_per_atom_of_its_element": {"Sr 4d": 0.35, "Pd 4d": 0.31, "Sn 5s": 0.054, "Sn 5p": 0.64}}, "ground_state": {"method": "r²SCAN", "program": "our DFT code", "energy_above_hull_meV_per_atom": 84, "magnetic_order": "none"}, "notes_on_the_results": {"notes": ["Within 1.5 eV of the Fermi level the density of states, per eV and atom and averaged over about 0.1 eV, is highest (1.48) at the lower end of that range. Within 1.5 eV of the Fermi level it is lowest (0.31) at −0.80 eV."]}, "run_times": {"this_property": ["Our DFT code, r²SCAN single point with density of states, 2 runs (8 atoms, 10×10×10 k-mesh, 18×18×18 k-mesh for the density of states): 58 to 74 s each on 16 vCPUs.", "Of these, the runs added for the analysis of the shells (methods run: r²SCAN) used 15 vCPU-minutes.", "Of these, the runs added for the analysis of the Fermi level (methods run: r²SCAN) used 20 vCPU-minutes.", "A calculation may also rest on runs that weren't added for it."]}}